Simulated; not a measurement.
{"formula": "P2S3", "space_group": "Pmn2_1", "property": "band gap", "method": {"name": "HSE06, without phonons or spin–orbit coupling, but for the values that name the coupling", "program": "dft", "known_error": "In our tests on 150 semiconductors to which it gave 1 to 4 eV, HSE06 missed the measured gap by 0.3 eV on average, and was up to about 1 eV too narrow in ionic ones."}, "notes": ["HSE06's band edges were sought on its k-mesh, at points where the ground state's bands lie at or near their edges, and where its own levels pointed to a narrower gap. So a place that symmetry doesn't fix is usually taken from those bands, and is only rough.", "Coordinates of k are in the reciprocal axes of the conventional cell."], "structure": {"cell": {"a": 10.699, "b": 5.223, "c": 4.431}, "sites": [["P", "4b", 0.1432, 0.111, 0], ["S", "2a", 0, 0.9267, 0.2609], ["S", "4b", 0.2206, 0.7659, 0.8168]], "relaxed_in": "r²SCAN+rVV10", "starting_structure": "a calculated one from the Alexandria database"}, "values": {"band_gap_eV": 3.2, "gap_type": "indirect", "valence_top_at": "near k = (0.5, 0.37, 0.07)", "conduction_bottom_at": "near k = (0, 0.2, 0)", "least_direct_gap_eV": 3.3, "least_direct_gap_at": "near k = (0.13, 0.29, 0)", "band_gap_with_spin_orbit_eV": 3.18}, "ground_state": {"method": "r²SCAN+rVV10", "program": "dft", "energy_above_hull_meV_per_atom": 43, "band_gap_eV": 2.47, "magnetic_order": "none"}, "notes_on_the_results": {"notes": ["The gap with spin–orbit coupling is HSE06's, less the 0.02 eV that the coupling takes from the gap in r²SCAN on this structure.", "The remaining notes are on the crystal's structure and ground state.", "Another structure of this formula, one from the Materials Project in space group P2_1/c, made of separate P₄S₆ molecules, lies 33 meV per atom below the crystal."]}, "run_times": {"this_property": ["HSE06 single point with band energies (10 atoms, 75 k-points, bands at 11 k-points): 26 s on 16 vCPUs (AMD EPYC).", "r²SCAN single point, 2 runs (10 atoms): 9 s (48 k-points) and 15 s (168 k-points) on 4 vCPUs (AMD EPYC).", "r²SCAN single point with band energies, 3 runs (10 atoms, 48 k-points): from 12 s (bands at 35 k-points) to 19 s (bands at 80 k-points) on 4 vCPUs (AMD EPYC), summing to 45 s.", "r²SCAN+SOC single point with band energies (10 atoms, 48 k-points, with a search for the band edges over many further k-points): 25 s on 16 vCPUs (AMD EPYC).", "Together these used 18 vCPU-minutes.", "Of these, the runs added for a study of the band edges with spin–orbit coupling (methods run: r²SCAN, r²SCAN+SOC) used 11 vCPU-minutes.", "A calculation may also rest on runs that weren't added for it."]}}